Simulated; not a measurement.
{"formula": "SrMg3Ir", "space_group": "Pm-3m", "property": "Mössbauer parameters", "of": {"nucleus": "193Ir"}, "method": {"name": "r²SCAN", "program": "dft", "known_error": "In our tests its isomer shifts missed 7 measured ones by 0.12 mm/s on average, of a range of 2.5, but none was in an alloy."}, "notes": ["The parameters are for atoms at rest. They are calculated with harder PAW data than usual. Velocities are for the γ ray of 73 keV.", "The isomer shift is against Ir metal, from the density at the nucleus by a straight line that is fitted to the measured shifts of 7 sites. So few sites make the known error itself unsure, and five of them are complex ions, which we calculated in salts of our own choice.", "The values leave out spin–orbit coupling."], "structure": {"cell": {"a": 5.06}, "sites": [["Sr", "1a", 0, 0, 0], ["Mg", "3c", 0, 0.5, 0.5], ["Ir", "1b", 0.5, 0.5, 0.5]], "relaxed_in": "r²SCAN", "starting_structure": "a calculated one from the Alexandria database"}, "values": {"sites": {"Ir": {"isomer_shift_mm_per_s": 0.94, "quadrupole_splitting_mm_per_s": 0}}}, "ground_state": {"method": "r²SCAN", "program": "dft", "energy_above_hull_meV_per_atom": 40, "magnetic_order": "none"}, "notes_on_the_results": {"notes": ["By Löwdin's projections, Ir's d orbitals hold 8.83 electrons. These counts move charge from anions to cations, so they compare only between sites with like neighbours, and to about 0.03 electron."]}, "run_times": {"this_property": ["r²SCAN single point with electric field gradients, 2 runs (5 atoms, 800 eV cutoff): 34 s (1,458 k-points) and 63 s (3,456 k-points) on 4 vCPUs (Intel Xeon).", "r²SCAN single point (5 atoms, 686 k-points): 8 s on 4 vCPUs (Intel Xeon).", "Together these used 7.0 vCPU-minutes."]}}